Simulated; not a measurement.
{"material": "amorphous Sc₀.₉Nd₀.₁O₁.₂₉N₀.₁₄ on GaN", "family": "amorphous insulators on GaN and silicon carbide", "design": {"channel": "GaN", "host": "Sc", "guest": "Nd", "share": 0.1, "nitrogen": 0.1}, "what": "one periodic stack of amorphous Sc₀.₉Nd₀.₁O₁.₂₉N₀.₁₄ and GaN(0001), with two interfaces", "formula": "Ga120Nd5Sc43H18N128O69", "method": "Quenched from the melt with the learned potential PET-MAD, and partly relaxed in r²SCAN (our DFT code) with the channel's inner planes held. The barriers use this stack's line-up, HSE06 edges for the channel, and dielectric-dependent PBE0 edges for the vibrating glass. The channel is two mirrored halves, whose backs are capped with hydrogen and face each other across a gap.", "check_against_measurements": {"summary": "Barriers for holes were compared with 18 photoemission values from three groups, mostly of simple oxides on GaN. A change of insulator within one group's values was 0.63 eV off, against 1.03 eV for predicting no change, but among the metal oxides alone it was hardly better than predicting no change. Barriers for electrons failed the same check (1.6 eV off, no better than no change), and oxynitrides, the interface's own dipole and the other properties are unchecked.", "properties": {"barrier for holes": {"bar": "missed, with an error in a change of 0.63 eV, where 0.5 was allowed and predicting no change gives 1.03", "least_change_taken_as_resolved": "0.65 eV"}}, "failed": {"barrier for electrons": "an error in a change of 1.63 eV, against a bar of 0.50 and 1.60 for predicting no change"}}, "known_limit": "Against 12 measured cases on GaN and SiC, ten of this method's conduction edges were within about 0.8 eV, as often high as low. MgO's was about 3 eV too low, and that of an oxide of Al and Ti 1.5 eV too high. So a change in the barrier for electrons between insulators was no better than predicting none. Where our DFT code holds a lanthanide's 4f shell in the core, it uses pslibrary's PAW files with an added f projector. That projector was set by agreement with VASP, so a repeat in VASP isn't wholly independent.", "caveats": ["The learned potential treated Nd as La. DFT has Nd with its 4f shell in the core, so the edges leave out any 4f levels.", "By our own rule, a cell is partly crystallised if its cations' strongest Bragg peak is over half a perfect crystal's. Glassy ones have 0.15 to 0.4 of it, and some lie between.", "The hybrid's gaps of these glasses can miss those of real films by about 2 eV either way. Silica's is 9.9 eV against a measured 8.9 (Afanas'ev and Stesmans, 2000), and MgO's barriers on GaN are 2.3 eV for holes and 0.1 for electrons, against a measured 1.2 and 2.8 (Supardan and colleagues, 2019)."], "quench_ps": 13.8, "partly_crystallised": false, "strongest_bragg_peak_of_the_cations": 0.42, "barriers_ev": {"electrons": 1.714, "holes": -0.118}, "r2scan_gap_at_one_k_point_ev": 1.227, "largest_force_left_ev_angstrom": 0.091, "structure_from_learned_potential": {"lattice_angstrom": [[9.567, 5.524, 0.0], [-9.567, 5.524, 0.0], [0.0, 0.0, 47.092]], "sites_fractional": [["Ga", 0.0003, 0.4941, 0.5975], ["Ga", 0.1701, 0.8293, 0.5951], ["Ga", 0.0024, 0.9939, 0.5946], ["Ga", 0.1656, 0.3253, 0.5935], ["Ga", 0.3343, 0.663, 0.5944], ["Ga", 0.3357, 0.162, 0.5964], ["Ga", 0.5043, 0.4961, 0.5939], ["Ga", 0.6686, 0.8287, 0.5946], ["Ga", 0.5017, 0.9956, 0.5956], ["Ga", 0.6682, 0.328, 0.5966], ["Ga", 0.8359, 0.6611, 0.5945], ["Ga", 0.8352, 0.1624, 0.5968], ["N", 0.1659, 0.6608, 0.5822], ["N", 0.3356, 0.9957, 0.582], ["N", 0.1691, 0.1598, 0.5816], ["N", 0.3346, 0.4953, 0.5819], ["N", 0.5019, 0.8297, 0.5818], ["N", 0.5016, 0.3273, 0.5821], ["N", 0.6702, 0.6635, 0.5814], ["N", 0.8367, 0.9978, 0.582], ["N", 0.6691, 0.1627, 0.5829], ["N", 0.8336, 0.4934, 0.5823], ["N", 0.0027, 0.8281, 0.5818], ["N", 0.9992, 0.3289, 0.5824], ["Ga", 0.1659, 0.6655, 0.5407], ["Ga", 0.3337, 0.9996, 0.5407], ["Ga", 0.1673, 0.1655, 0.5403], ["Ga", 0.3336, 0.4997, 0.5403], ["Ga", 0.5003, 0.8332, 0.5404], ["Ga", 0.5002, 0.3319, 0.5407], ["Ga", 0.6673, 0.6665, 0.5402], ["Ga", 0.8339, 0.0004, 0.5406], ["Ga", 0.6673, 0.1665, 0.5411], ["Ga", 0.8333, 0.4986, 0.5409], ["Ga", 0.0004, 0.8327, 0.5403], ["Ga", 0.9993, 0.3331, 0.5408], ["N", 0.0, 0.5, 0.5271], ["N", 0.1667, 0.8333, 0.5271], ["N", 0.0, 0.0, 0.5271], ["N", 0.1667, 0.3333, 0.5271], ["N", 0.3333, 0.6667, 0.5271], ["N", 0.3333, 0.1667, 0.5271], ["N", 0.5, 0.5, 0.5271], ["N", 0.6667, 0.8333, 0.5271], ["N", 0.5, 0.0, 0.5271], ["N", 0.6667, 0.3333, 0.5271], ["N", 0.8333, 0.6667, 0.5271], ["N", 0.8333, 0.1667, 0.5271], ["Ga", 0.0, 0.5, 0.4855], ["Ga", 0.1667, 0.8333, 0.4855], ["Ga", 0.0, 0.0, 0.4855], ["Ga", 0.1667, 0.3333, 0.4855], ["Ga", 0.3333, 0.6667, 0.4855], ["Ga", 0.3333, 0.1667, 0.4855], ["Ga", 0.5, 0.5, 0.4855], ["Ga", 0.6667, 0.8333, 0.4855], ["Ga", 0.5, 0.0, 0.4855], ["Ga", 0.6667, 0.3333, 0.4855], ["Ga", 0.8333, 0.6667, 0.4855], ["Ga", 0.8333, 0.1667, 0.4855], ["N", 0.1667, 0.6667, 0.4719], ["N", 0.3333, 1.0, 0.4719], ["N", 0.1667, 0.1667, 0.4719], ["N", 0.3333, 0.5, 0.4719], ["N", 0.5, 0.8333, 0.4719], ["N", 0.5, 0.3333, 0.4719], ["N", 0.6667, 0.6667, 0.4719], ["N", 0.8333, 1.0, 0.4719], ["N", 0.6667, 0.1667, 0.4719], ["N", 0.8333, 0.5, 0.4719], ["N", 0.0, 0.8333, 0.4719], ["N", 1.0, 0.3333, 0.4719], ["Ga", 0.1667, 0.6667, 0.4304], ["Ga", 0.3333, 1.0, 0.4304], ["Ga", 0.1667, 0.1667, 0.4304], ["Ga", 0.3333, 0.5, 0.4304], ["Ga", 0.5, 0.8333, 0.4304], ["Ga", 0.5, 0.3333, 0.4304], ["Ga", 0.6667, 0.6667, 0.4304], ["Ga", 0.8333, 1.0, 0.4304], ["Ga", 0.6667, 0.1667, 0.4304], ["Ga", 0.8333, 0.5, 0.4304], ["Ga", 0.0, 0.8333, 0.4304], ["Ga", 1.0, 0.3333, 0.4304], ["N", 0.0, 0.5, 0.4168], ["N", 0.1667, 0.8333, 0.4168], ["N", 0.0, 0.0, 0.4168], ["N", 0.1667, 0.3333, 0.4168], ["N", 0.3333, 0.6667, 0.4168], ["N", 0.3333, 0.1667, 0.4168], ["N", 0.5, 0.5, 0.4168], ["N", 0.6667, 0.8333, 0.4168], ["N", 0.5, 0.0, 0.4168], ["N", 0.6667, 0.3333, 0.4168], ["N", 0.8333, 0.6667, 0.4168], ["N", 0.8333, 0.1667, 0.4168], ["Ga", 0.0, 0.5, 0.3752], ["Ga", 0.1667, 0.8333, 0.3752], ["Ga", 0.0, 0.0, 0.3752], ["Ga", 0.1667, 0.3333, 0.3752], ["Ga", 0.3333, 0.6667, 0.3752], ["Ga", 0.3333, 0.1667, 0.3752], ["Ga", 0.5, 0.5, 0.3752], ["Ga", 0.6667, 0.8333, 0.3752], ["Ga", 0.5, 0.0, 0.3752], ["Ga", 0.6667, 0.3333, 0.3752], ["Ga", 0.8333, 0.6667, 0.3752], ["Ga", 0.8333, 0.1667, 0.3752], ["N", 0.1667, 0.6667, 0.3616], ["N", 0.3333, 1.0, 0.3616], ["N", 0.1667, 0.1667, 0.3616], ["N", 0.3333, 0.5, 0.3616], ["N", 0.5, 0.8333, 0.3616], ["N", 0.5, 0.3333, 0.3616], ["N", 0.6667, 0.6667, 0.3616], ["N", 0.8333, 1.0, 0.3616], ["N", 0.6667, 0.1667, 0.3616], ["N", 0.8333, 0.5, 0.3616], ["N", 0.0, 0.8333, 0.3616], ["N", 1.0, 0.3333, 0.3616], ["H", 0.3333, 1.0, 0.3399], ["H", 0.1667, 0.1667, 0.3399], ["H", 0.3333, 0.5, 0.3399], ["H", 0.5, 0.8333, 0.3399], ["H", 0.6667, 0.6667, 0.3399], ["H", 0.6667, 0.1667, 0.3399], ["H", 0.8333, 0.5, 0.3399], ["H", 0.0, 0.8333, 0.3399], ["H", 1.0, 0.3333, 0.3399], ["Ga", 0.9944, 0.4975, 0.9979], ["Ga", 0.1619, 0.8349, 0.9988], ["Ga", 0.9986, 0.0007, 0.0003], ["Ga", 0.1619, 0.3361, 0.9977], ["Ga", 0.3274, 0.6622, 0.9964], ["Ga", 0.331, 0.1674, 0.0075], ["Ga", 0.497, 0.5042, 0.9982], ["Ga", 0.6652, 0.8334, 0.0078], ["Ga", 0.4981, 0.0005, 0.0014], ["Ga", 0.665, 0.3353, 0.9999], ["Ga", 0.8353, 0.6711, 0.9982], ["Ga", 0.8272, 0.1663, 0.998], ["N", 0.1644, 0.6673, 0.0116], ["N", 0.33, 0.9994, 0.0143], ["N", 0.1645, 0.1701, 0.0134], ["N", 0.3301, 0.4997, 0.0123], ["N", 0.4941, 0.8281, 0.0135], ["N", 0.4977, 0.3373, 0.0132], ["N", 0.6664, 0.666, 0.0137], ["N", 0.8319, 0.002, 0.0141], ["N", 0.6633, 0.1684, 0.0139], ["N", 0.8319, 0.5037, 0.0131], ["N", 0.9974, 0.8349, 0.0137], ["N", 0.9949, 0.3313, 0.0132], ["Ga", 0.1661, 0.666, 0.0539], ["Ga", 0.3324, 0.998, 0.0561], ["Ga", 0.1648, 0.1679, 0.0557], ["Ga", 0.3326, 0.5001, 0.0542], ["Ga", 0.497, 0.8316, 0.0558], ["Ga", 0.5019, 0.3357, 0.0557], ["Ga", 0.6673, 0.6647, 0.0557], ["Ga", 0.8348, 0.0025, 0.056], ["Ga", 0.6673, 0.1675, 0.0551], ["Ga", 0.8344, 0.501, 0.0546], ["Ga", 0.9996, 0.8329, 0.0549], ["Ga", 0.9994, 0.3335, 0.0544], ["N", 0.0, 0.5, 0.0687], ["N", 0.1667, 0.8333, 0.0687], ["N", 0.0, 0.0, 0.0687], ["N", 0.1667, 0.3333, 0.0687], ["N", 0.3333, 0.6667, 0.0687], ["N", 0.3333, 0.1667, 0.0687], ["N", 0.5, 0.5, 0.0687], ["N", 0.6667, 0.8333, 0.0687], ["N", 0.5, 0.0, 0.0687], ["N", 0.6667, 0.3333, 0.0687], ["N", 0.8333, 0.6667, 0.0687], ["N", 0.8333, 0.1667, 0.0687], ["Ga", 0.0, 0.5, 0.1103], ["Ga", 0.1667, 0.8333, 0.1103], ["Ga", 0.0, 0.0, 0.1103], ["Ga", 0.1667, 0.3333, 0.1103], ["Ga", 0.3333, 0.6667, 0.1103], ["Ga", 0.3333, 0.1667, 0.1103], ["Ga", 0.5, 0.5, 0.1103], ["Ga", 0.6667, 0.8333, 0.1103], ["Ga", 0.5, 0.0, 0.1103], ["Ga", 0.6667, 0.3333, 0.1103], ["Ga", 0.8333, 0.6667, 0.1103], ["Ga", 0.8333, 0.1667, 0.1103], ["N", 0.1667, 0.6667, 0.1239], ["N", 0.3333, 1.0, 0.1239], ["N", 0.1667, 0.1667, 0.1239], ["N", 0.3333, 0.5, 0.1239], ["N", 0.5, 0.8333, 0.1239], ["N", 0.5, 0.3333, 0.1239], ["N", 0.6667, 0.6667, 0.1239], ["N", 0.8333, 1.0, 0.1239], ["N", 0.6667, 0.1667, 0.1239], ["N", 0.8333, 0.5, 0.1239], ["N", 0.0, 0.8333, 0.1239], ["N", 1.0, 0.3333, 0.1239], ["Ga", 0.1667, 0.6667, 0.1655], ["Ga", 0.3333, 1.0, 0.1655], ["Ga", 0.1667, 0.1667, 0.1655], ["Ga", 0.3333, 0.5, 0.1655], ["Ga", 0.5, 0.8333, 0.1655], ["Ga", 0.5, 0.3333, 0.1655], ["Ga", 0.6667, 0.6667, 0.1655], ["Ga", 0.8333, 1.0, 0.1655], ["Ga", 0.6667, 0.1667, 0.1655], ["Ga", 0.8333, 0.5, 0.1655], ["Ga", 0.0, 0.8333, 0.1655], ["Ga", 1.0, 0.3333, 0.1655], ["N", 0.0, 0.5, 0.179], ["N", 0.1667, 0.8333, 0.179], ["N", 0.0, 0.0, 0.179], ["N", 0.1667, 0.3333, 0.179], ["N", 0.3333, 0.6667, 0.179], ["N", 0.3333, 0.1667, 0.179], ["N", 0.5, 0.5, 0.179], ["N", 0.6667, 0.8333, 0.179], ["N", 0.5, 0.0, 0.179], ["N", 0.6667, 0.3333, 0.179], ["N", 0.8333, 0.6667, 0.179], ["N", 0.8333, 0.1667, 0.179], ["Ga", 0.0, 0.5, 0.2206], ["Ga", 0.1667, 0.8333, 0.2206], ["Ga", 0.0, 0.0, 0.2206], ["Ga", 0.1667, 0.3333, 0.2206], ["Ga", 0.3333, 0.6667, 0.2206], ["Ga", 0.3333, 0.1667, 0.2206], ["Ga", 0.5, 0.5, 0.2206], ["Ga", 0.6667, 0.8333, 0.2206], ["Ga", 0.5, 0.0, 0.2206], ["Ga", 0.6667, 0.3333, 0.2206], ["Ga", 0.8333, 0.6667, 0.2206], ["Ga", 0.8333, 0.1667, 0.2206], ["N", 0.1667, 0.6667, 0.2342], ["N", 0.3333, 1.0, 0.2342], ["N", 0.1667, 0.1667, 0.2342], ["N", 0.3333, 0.5, 0.2342], ["N", 0.5, 0.8333, 0.2342], ["N", 0.5, 0.3333, 0.2342], ["N", 0.6667, 0.6667, 0.2342], ["N", 0.8333, 1.0, 0.2342], ["N", 0.6667, 0.1667, 0.2342], ["N", 0.8333, 0.5, 0.2342], ["N", 0.0, 0.8333, 0.2342], ["N", 1.0, 0.3333, 0.2342], ["H", 0.3333, 1.0, 0.2559], ["H", 0.1667, 0.1667, 0.2559], ["H", 0.3333, 0.5, 0.2559], ["H", 0.5, 0.8333, 0.2559], ["H", 0.6667, 0.6667, 0.2559], ["H", 0.6667, 0.1667, 0.2559], ["H", 0.8333, 0.5, 0.2559], ["H", 0.0, 0.8333, 0.2559], ["H", 1.0, 0.3333, 0.2559], ["O", 0.1603, 0.5741, 0.8465], ["Sc", 0.9871, 0.9734, 0.7113], ["O", 0.5945, 0.1314, 0.9119], ["N", 0.9567, 0.3196, 0.9083], ["O", 0.0887, 0.2864, 0.8562], ["Sc", 0.8046, 0.3205, 0.9369], ["O", 0.4134, 0.9387, 0.8645], ["Sc", 0.6286, 0.0066, 0.9368], ["N", 0.0223, 0.8261, 0.6874], ["O", 0.0039, 0.0173, 0.9617], ["Sc", 0.0124, 0.1551, 0.6567], ["O", 0.3857, 0.6587, 0.7934], ["O", 0.9762, 0.4724, 0.9592], ["N", 0.5005, 0.6447, 0.7374], ["Sc", 0.188, 0.829, 0.7151], ["Sc", 0.5048, 0.4639, 0.7139], ["Sc", 0.9451, 0.4777, 0.8814], ["N", 0.8061, 0.1475, 0.9584], ["O", 0.1462, 0.4285, 0.7856], ["Sc", 0.6629, 0.3143, 0.7562], ["O", 0.3137, 0.6414, 0.9568], ["N", 0.8317, 0.967, 0.6833], ["Sc", 0.8536, 0.652, 0.7146], ["Sc", 0.984, 0.1674, 0.9404], ["O", 0.9086, 0.6224, 0.8575], ["O", 0.5081, 0.4968, 0.6332], ["Nd", 0.3064, 0.8283, 0.93], ["Sc", 0.3463, 0.4928, 0.7666], ["Sc", 0.1329, 0.4857, 0.932], ["O", 0.6422, 0.5281, 0.8347], ["Sc", 0.3475, 0.8188, 0.6573], ["O", 0.1458, 0.3341, 0.9588], ["Sc", 0.5273, 0.0028, 0.7172], ["O", 0.2187, 0.817, 0.7994], ["Sc", 0.3431, 0.6504, 0.7121], ["O", 0.1704, 0.3139, 0.6325], ["O", 0.3638, 0.1618, 0.7929], ["O", 0.8385, 0.1523, 0.6368], ["Sc", 0.5516, 0.8751, 0.8717], ["O", 0.6593, 0.3224, 0.6364], ["O", 0.841, 0.6594, 0.6342], ["O", 0.1978, 0.6895, 0.6859], ["O", 0.3475, 0.4799, 0.6899], ["O", 0.0493, 0.1373, 0.7387], ["O", 0.1471, 0.1317, 0.6848], ["O", 0.4658, 0.6814, 0.8546], ["Sc", 0.1704, 0.305, 0.7121], ["Sc", 0.5258, 0.6228, 0.821], ["Sc", 0.2154, 0.1414, 0.7638], ["O", 0.5498, 0.9959, 0.7936], ["Sc", 0.3339, 0.4838, 0.6484], ["O", 0.5301, 0.3413, 0.6843], ["Sc", 0.2702, 0.4865, 0.8637], ["O", 0.3391, 0.1382, 0.6353], ["Nd", 0.8567, 0.0206, 0.7736], ["O", 0.1561, 0.8577, 0.9605], ["O", 0.729, 0.0514, 0.8563], ["O", 0.6835, 0.6486, 0.6867], ["O", 0.0261, 0.6579, 0.7374], ["O", 0.1886, 0.4855, 0.7329], ["O", 0.4785, 0.9685, 0.9638], ["O", 0.3371, 0.6572, 0.6339], ["Sc", 0.6928, 0.6529, 0.7677], ["Sc", 0.6715, 0.8085, 0.7126], ["O", 0.8194, 0.357, 0.8466], ["O", 0.9514, 0.0456, 0.9053], ["Sc", 0.0174, 0.4647, 0.7548], ["O", 0.5224, 0.5327, 0.9597], ["O", 0.1778, 0.9503, 0.7502], ["O", 0.6648, 0.7947, 0.7918], ["O", 0.0103, 0.9841, 0.6345], ["Nd", 0.0067, 0.8734, 0.9285], ["O", 0.9917, 0.495, 0.6364], ["Sc", 0.6619, 0.4734, 0.8751], ["O", 0.6011, 0.5586, 0.9045], ["Sc", 0.9182, 0.1654, 0.8785], ["O", 0.6389, 0.1239, 0.6835], ["N", 0.8335, 0.8105, 0.7371], ["O", 0.6639, 0.3513, 0.9612], ["Sc", 0.5199, 0.8247, 0.7705], ["N", 0.1197, 0.6483, 0.9024], ["O", 0.5026, 0.2761, 0.8606], ["Sc", 0.0945, 0.2767, 0.815], ["O", 0.836, 0.3326, 0.7389], ["O", 0.8838, 0.1944, 0.8041], ["O", 0.1786, 0.8265, 0.6351], ["O", 0.3403, 0.4153, 0.8289], ["O", 0.5044, 0.8288, 0.6864], ["Sc", 0.1793, 0.9962, 0.6603], ["O", 0.0356, 0.3021, 0.6843], ["Sc", 0.4993, 0.1682, 0.6614], ["Sc", 0.1953, 0.6186, 0.8068], ["Sc", 0.0407, 0.7567, 0.7755], ["O", 0.9992, 0.5585, 0.7908], ["O", 0.5057, 0.1293, 0.7443], ["O", 0.3404, 0.9826, 0.6847], ["Sc", 0.827, 0.5195, 0.8201], ["O", 0.5119, 0.4912, 0.7858], ["O", 0.8554, 0.6851, 0.7925], ["O", 0.6685, 0.3294, 0.7989], ["Sc", 0.8321, 0.8188, 0.6566], ["O", 0.0818, 0.1135, 0.7946], ["O", 0.8338, 0.6873, 0.9586], ["Sc", 0.4783, 0.3341, 0.8189], ["O", 0.8457, 0.5281, 0.6818], ["N", 0.5367, 0.8242, 0.9136], ["O", 0.3612, 0.8272, 0.738], ["Sc", 0.4428, 0.1073, 0.8859], ["O", 0.6784, 0.4949, 0.7383], ["O", 0.6589, 0.955, 0.7389], ["O", 0.2932, 0.4975, 0.9052], ["O", 0.2366, 0.9746, 0.899], ["O", 0.5057, 0.9877, 0.6353], ["O", 0.6877, 0.8375, 0.6334], ["Nd", 0.1585, 0.7922, 0.8632], ["Sc", 0.4678, 0.6197, 0.926], ["Sc", 0.0173, 0.661, 0.6581], ["O", 0.3324, 0.3286, 0.74], ["Sc", 0.6745, 0.9814, 0.6585], ["O", 0.7775, 0.4518, 0.907], ["Sc", 0.6634, 0.4923, 0.6573], ["Sc", 0.3822, 0.0009, 0.7797], ["Sc", 0.7212, 0.1782, 0.8246], ["Sc", 0.6811, 0.5181, 0.9402], ["Nd", 0.8526, 0.3281, 0.6768]]}, "structure_after_r2scan": {"lattice_angstrom": [[9.567, 5.524, 0.0], [-9.567, 5.524, 0.0], [0.0, 0.0, 47.092]], "sites_fractional": [["Ga", 0.0009, 0.4977, 0.5979], ["Ga", 0.1704, 0.8327, 0.5957], ["Ga", 0.0031, 0.9975, 0.5952], ["Ga", 0.1667, 0.3289, 0.5942], ["Ga", 0.3351, 0.667, 0.5951], ["Ga", 0.3362, 0.1647, 0.5968], ["Ga", 0.5051, 0.4995, 0.5945], ["Ga", 0.6692, 0.8321, 0.5952], ["Ga", 0.5022, 0.9989, 0.5961], ["Ga", 0.6687, 0.3314, 0.5973], ["Ga", 0.8366, 0.6646, 0.5952], ["Ga", 0.8354, 0.1657, 0.5969], ["N", 0.1667, 0.6643, 0.5825], ["N", 0.3362, 0.9985, 0.5822], ["N", 0.1699, 0.1633, 0.5819], ["N", 0.3356, 0.499, 0.5823], ["N", 0.5026, 0.8329, 0.582], ["N", 0.5023, 0.3305, 0.5825], ["N", 0.671, 0.6668, 0.5817], ["N", 0.8374, 0.0009, 0.5823], ["N", 0.6693, 0.1659, 0.5831], ["N", 0.8342, 0.4967, 0.5827], ["N", 0.0033, 0.8314, 0.5822], ["N", 0.0003, 0.3322, 0.5827], ["Ga", 0.166, 0.666, 0.541], ["Ga", 0.3338, 0.9999, 0.5409], ["Ga", 0.1674, 0.1659, 0.5406], ["Ga", 0.3337, 0.5001, 0.5406], ["Ga", 0.5004, 0.8336, 0.5407], ["Ga", 0.5004, 0.3324, 0.541], ["Ga", 0.6675, 0.667, 0.5405], ["Ga", 0.8341, 0.0007, 0.5409], ["Ga", 0.6672, 0.1668, 0.5413], ["Ga", 0.8333, 0.4991, 0.5412], ["Ga", 0.0005, 0.8331, 0.5407], ["Ga", 0.9994, 0.3334, 0.5411], ["N", 0.0, 0.5, 0.5271], ["N", 0.1667, 0.8333, 0.5271], ["N", 0.0, 0.0, 0.5271], ["N", 0.1667, 0.3333, 0.5271], ["N", 0.3333, 0.6667, 0.5271], ["N", 0.3333, 0.1667, 0.5271], ["N", 0.5, 0.5, 0.5271], ["N", 0.6667, 0.8333, 0.5271], ["N", 0.5, 0.0, 0.5271], ["N", 0.6667, 0.3333, 0.5271], ["N", 0.8333, 0.6667, 0.5271], ["N", 0.8333, 0.1667, 0.5271], ["Ga", 0.0, 0.5, 0.4855], ["Ga", 0.1667, 0.8333, 0.4855], ["Ga", 0.0, 0.0, 0.4855], ["Ga", 0.1667, 0.3333, 0.4855], ["Ga", 0.3333, 0.6667, 0.4855], ["Ga", 0.3333, 0.1667, 0.4855], ["Ga", 0.5, 0.5, 0.4855], ["Ga", 0.6667, 0.8333, 0.4855], ["Ga", 0.5, 0.0, 0.4855], ["Ga", 0.6667, 0.3333, 0.4855], ["Ga", 0.8333, 0.6667, 0.4855], ["Ga", 0.8333, 0.1667, 0.4855], ["N", 0.1667, 0.6667, 0.4719], ["N", 0.3333, 1.0, 0.4719], ["N", 0.1667, 0.1667, 0.4719], ["N", 0.3333, 0.5, 0.4719], ["N", 0.5, 0.8333, 0.4719], ["N", 0.5, 0.3333, 0.4719], ["N", 0.6667, 0.6667, 0.4719], ["N", 0.8333, 1.0, 0.4719], ["N", 0.6667, 0.1667, 0.4719], ["N", 0.8333, 0.5, 0.4719], ["N", 0.0, 0.8333, 0.4719], ["N", 1.0, 0.3333, 0.4719], ["Ga", 0.1667, 0.6667, 0.4304], ["Ga", 0.3333, 1.0, 0.4304], ["Ga", 0.1667, 0.1667, 0.4304], ["Ga", 0.3333, 0.5, 0.4304], ["Ga", 0.5, 0.8333, 0.4304], ["Ga", 0.5, 0.3333, 0.4304], ["Ga", 0.6667, 0.6667, 0.4304], ["Ga", 0.8333, 1.0, 0.4304], ["Ga", 0.6667, 0.1667, 0.4304], ["Ga", 0.8333, 0.5, 0.4304], ["Ga", 0.0, 0.8333, 0.4304], ["Ga", 1.0, 0.3333, 0.4304], ["N", 0.0, 0.5, 0.4168], ["N", 0.1667, 0.8333, 0.4168], ["N", 0.0, 0.0, 0.4168], ["N", 0.1667, 0.3333, 0.4168], ["N", 0.3333, 0.6667, 0.4168], ["N", 0.3333, 0.1667, 0.4168], ["N", 0.5, 0.5, 0.4168], ["N", 0.6667, 0.8333, 0.4168], ["N", 0.5, 0.0, 0.4168], ["N", 0.6667, 0.3333, 0.4168], ["N", 0.8333, 0.6667, 0.4168], ["N", 0.8333, 0.1667, 0.4168], ["Ga", 0.0, 0.5, 0.3752], ["Ga", 0.1667, 0.8333, 0.3752], ["Ga", 0.0, 0.0, 0.3752], ["Ga", 0.1667, 0.3333, 0.3752], ["Ga", 0.3333, 0.6667, 0.3752], ["Ga", 0.3333, 0.1667, 0.3752], ["Ga", 0.5, 0.5, 0.3752], ["Ga", 0.6667, 0.8333, 0.3752], ["Ga", 0.5, 0.0, 0.3752], ["Ga", 0.6667, 0.3333, 0.3752], ["Ga", 0.8333, 0.6667, 0.3752], ["Ga", 0.8333, 0.1667, 0.3752], ["N", 0.1667, 0.6667, 0.3616], ["N", 0.3333, 1.0, 0.3616], ["N", 0.1667, 0.1667, 0.3616], ["N", 0.3333, 0.5, 0.3616], ["N", 0.5, 0.8333, 0.3616], ["N", 0.5, 0.3333, 0.3616], ["N", 0.6667, 0.6667, 0.3616], ["N", 0.8333, 1.0, 0.3616], ["N", 0.6667, 0.1667, 0.3616], ["N", 0.8333, 0.5, 0.3616], ["N", 0.0, 0.8333, 0.3616], ["N", 1.0, 0.3333, 0.3616], ["H", 0.3333, 1.0, 0.3399], ["H", 0.1667, 0.1667, 0.3399], ["H", 0.3333, 0.5, 0.3399], ["H", 0.5, 0.8333, 0.3399], ["H", 0.6667, 0.6667, 0.3399], ["H", 0.6667, 0.1667, 0.3399], ["H", 0.8333, 0.5, 0.3399], ["H", 0.0, 0.8333, 0.3399], ["H", 1.0, 0.3333, 0.3399], ["Ga", 0.9945, 0.4986, 0.998], ["Ga", 0.1628, 0.8365, 0.9983], ["Ga", 0.9987, 0.0022, 0.0003], ["Ga", 0.1614, 0.3373, 0.9976], ["Ga", 0.3268, 0.6642, 0.9959], ["Ga", 0.331, 0.1685, 0.0069], ["Ga", 0.4969, 0.5062, 0.998], ["Ga", 0.6652, 0.8345, 0.0069], ["Ga", 0.4981, 0.0013, 0.001], ["Ga", 0.6651, 0.3375, 0.9999], ["Ga", 0.836, 0.6729, 0.9978], ["Ga", 0.8269, 0.168, 0.9978], ["N", 0.1642, 0.6687, 0.0117], ["N", 0.3304, 0.001, 0.0143], ["N", 0.165, 0.1716, 0.0135], ["N", 0.3299, 0.5016, 0.0122], ["N", 0.4943, 0.8289, 0.0135], ["N", 0.4974, 0.3389, 0.0132], ["N", 0.6671, 0.6676, 0.0136], ["N", 0.8319, 0.003, 0.014], ["N", 0.6626, 0.1697, 0.0139], ["N", 0.8322, 0.5056, 0.0132], ["N", 0.9982, 0.8364, 0.0136], ["N", 0.9952, 0.3327, 0.0134], ["Ga", 0.1661, 0.6662, 0.0536], ["Ga", 0.3324, 0.9983, 0.0558], ["Ga", 0.1649, 0.1682, 0.0554], ["Ga", 0.3324, 0.5003, 0.0538], ["Ga", 0.4969, 0.8315, 0.0554], ["Ga", 0.5017, 0.3359, 0.0553], ["Ga", 0.6675, 0.6651, 0.0553], ["Ga", 0.8346, 0.0024, 0.0556], ["Ga", 0.6672, 0.1676, 0.0548], ["Ga", 0.8345, 0.5014, 0.0543], ["Ga", 0.9995, 0.8329, 0.0546], ["Ga", 0.9993, 0.3336, 0.0542], ["N", 0.0, 0.5, 0.0687], ["N", 0.1667, 0.8333, 0.0687], ["N", 0.0, 0.0, 0.0687], ["N", 0.1667, 0.3333, 0.0687], ["N", 0.3333, 0.6667, 0.0687], ["N", 0.3333, 0.1667, 0.0687], ["N", 0.5, 0.5, 0.0687], ["N", 0.6667, 0.8333, 0.0687], ["N", 0.5, 0.0, 0.0687], ["N", 0.6667, 0.3333, 0.0687], ["N", 0.8333, 0.6667, 0.0687], ["N", 0.8333, 0.1667, 0.0687], ["Ga", 0.0, 0.5, 0.1103], ["Ga", 0.1667, 0.8333, 0.1103], ["Ga", 0.0, 0.0, 0.1103], ["Ga", 0.1667, 0.3333, 0.1103], ["Ga", 0.3333, 0.6667, 0.1103], ["Ga", 0.3333, 0.1667, 0.1103], ["Ga", 0.5, 0.5, 0.1103], ["Ga", 0.6667, 0.8333, 0.1103], ["Ga", 0.5, 0.0, 0.1103], ["Ga", 0.6667, 0.3333, 0.1103], ["Ga", 0.8333, 0.6667, 0.1103], ["Ga", 0.8333, 0.1667, 0.1103], ["N", 0.1667, 0.6667, 0.1239], ["N", 0.3333, 1.0, 0.1239], ["N", 0.1667, 0.1667, 0.1239], ["N", 0.3333, 0.5, 0.1239], ["N", 0.5, 0.8333, 0.1239], ["N", 0.5, 0.3333, 0.1239], ["N", 0.6667, 0.6667, 0.1239], ["N", 0.8333, 1.0, 0.1239], ["N", 0.6667, 0.1667, 0.1239], ["N", 0.8333, 0.5, 0.1239], ["N", 0.0, 0.8333, 0.1239], ["N", 1.0, 0.3333, 0.1239], ["Ga", 0.1667, 0.6667, 0.1655], ["Ga", 0.3333, 1.0, 0.1655], ["Ga", 0.1667, 0.1667, 0.1655], ["Ga", 0.3333, 0.5, 0.1655], ["Ga", 0.5, 0.8333, 0.1655], ["Ga", 0.5, 0.3333, 0.1655], ["Ga", 0.6667, 0.6667, 0.1655], ["Ga", 0.8333, 1.0, 0.1655], ["Ga", 0.6667, 0.1667, 0.1655], ["Ga", 0.8333, 0.5, 0.1655], ["Ga", 0.0, 0.8333, 0.1655], ["Ga", 1.0, 0.3333, 0.1655], ["N", 0.0, 0.5, 0.179], ["N", 0.1667, 0.8333, 0.179], ["N", 0.0, 0.0, 0.179], ["N", 0.1667, 0.3333, 0.179], ["N", 0.3333, 0.6667, 0.179], ["N", 0.3333, 0.1667, 0.179], ["N", 0.5, 0.5, 0.179], ["N", 0.6667, 0.8333, 0.179], ["N", 0.5, 0.0, 0.179], ["N", 0.6667, 0.3333, 0.179], ["N", 0.8333, 0.6667, 0.179], ["N", 0.8333, 0.1667, 0.179], ["Ga", 0.0, 0.5, 0.2206], ["Ga", 0.1667, 0.8333, 0.2206], ["Ga", 0.0, 0.0, 0.2206], ["Ga", 0.1667, 0.3333, 0.2206], ["Ga", 0.3333, 0.6667, 0.2206], ["Ga", 0.3333, 0.1667, 0.2206], ["Ga", 0.5, 0.5, 0.2206], ["Ga", 0.6667, 0.8333, 0.2206], ["Ga", 0.5, 0.0, 0.2206], ["Ga", 0.6667, 0.3333, 0.2206], ["Ga", 0.8333, 0.6667, 0.2206], ["Ga", 0.8333, 0.1667, 0.2206], ["N", 0.1667, 0.6667, 0.2342], ["N", 0.3333, 1.0, 0.2342], ["N", 0.1667, 0.1667, 0.2342], ["N", 0.3333, 0.5, 0.2342], ["N", 0.5, 0.8333, 0.2342], ["N", 0.5, 0.3333, 0.2342], ["N", 0.6667, 0.6667, 0.2342], ["N", 0.8333, 1.0, 0.2342], ["N", 0.6667, 0.1667, 0.2342], ["N", 0.8333, 0.5, 0.2342], ["N", 0.0, 0.8333, 0.2342], ["N", 1.0, 0.3333, 0.2342], ["H", 0.3333, 1.0, 0.2559], ["H", 0.1667, 0.1667, 0.2559], ["H", 0.3333, 0.5, 0.2559], ["H", 0.5, 0.8333, 0.2559], ["H", 0.6667, 0.6667, 0.2559], ["H", 0.6667, 0.1667, 0.2559], ["H", 0.8333, 0.5, 0.2559], ["H", 0.0, 0.8333, 0.2559], ["H", 1.0, 0.3333, 0.2559], ["O", 0.1565, 0.5804, 0.8468], ["Sc", 0.9857, 0.9819, 0.7117], ["O", 0.5762, 0.1306, 0.9127], ["N", 0.9529, 0.3203, 0.9087], ["O", 0.0813, 0.2921, 0.8558], ["Sc", 0.8059, 0.3276, 0.9372], ["O", 0.4029, 0.9354, 0.8664], ["Sc", 0.6243, 0.0124, 0.9361], ["N", 0.0216, 0.834, 0.688], ["O", 0.0049, 0.0222, 0.9621], ["Sc", 0.012, 0.1639, 0.6573], ["O", 0.3847, 0.6677, 0.7942], ["O", 0.9743, 0.4745, 0.9597], ["N", 0.5, 0.6538, 0.7379], ["Sc", 0.1885, 0.8396, 0.7162], ["Sc", 0.5015, 0.4719, 0.7145], ["Sc", 0.9428, 0.4803, 0.8809], ["N", 0.8032, 0.1491, 0.9586], ["O", 0.1437, 0.4374, 0.7864], ["Sc", 0.6611, 0.3247, 0.7566], ["O", 0.3085, 0.6453, 0.9566], ["N", 0.8302, 0.9742, 0.6838], ["Sc", 0.8515, 0.6577, 0.7152], ["Sc", 0.9822, 0.1703, 0.94], ["O", 0.9124, 0.6292, 0.8575], ["O", 0.5091, 0.5037, 0.6338], ["Nd", 0.3052, 0.8313, 0.9291], ["Sc", 0.3434, 0.5022, 0.7674], ["Sc", 0.1322, 0.4907, 0.9316], ["O", 0.6414, 0.5337, 0.8356], ["Sc", 0.3472, 0.8267, 0.658], ["O", 0.1438, 0.3355, 0.959], ["Sc", 0.529, 0.0143, 0.718], ["O", 0.2125, 0.8254, 0.801], ["Sc", 0.3415, 0.6598, 0.7128], ["O", 0.1711, 0.3215, 0.6332], ["O", 0.3578, 0.1687, 0.7934], ["O", 0.838, 0.1604, 0.637], ["Sc", 0.5475, 0.8798, 0.8719], ["O", 0.662, 0.3295, 0.6371], ["O", 0.8419, 0.6661, 0.6349], ["O", 0.1982, 0.6997, 0.6868], ["O", 0.3452, 0.4888, 0.6905], ["O", 0.0452, 0.1454, 0.7391], ["O", 0.1451, 0.1402, 0.6853], ["O", 0.4613, 0.6856, 0.8556], ["Sc", 0.1666, 0.3145, 0.7125], ["Sc", 0.524, 0.629, 0.822], ["Sc", 0.211, 0.1504, 0.7644], ["O", 0.5408, 0.0034, 0.7953], ["Sc", 0.3351, 0.4913, 0.649], ["O", 0.5288, 0.3492, 0.6847], ["Sc", 0.2666, 0.4906, 0.8636], ["O", 0.3388, 0.145, 0.6357], ["Nd", 0.8545, 0.0252, 0.7727], ["O", 0.1608, 0.8626, 0.9605], ["O", 0.7223, 0.0593, 0.8573], ["O", 0.6843, 0.6567, 0.6872], ["O", 0.0255, 0.6684, 0.7382], ["O", 0.1885, 0.4956, 0.7336], ["O", 0.4757, 0.9653, 0.9639], ["O", 0.3377, 0.6644, 0.6346], ["Sc", 0.6893, 0.6625, 0.7681], ["Sc", 0.6693, 0.8166, 0.7133], ["O", 0.8099, 0.3612, 0.847], ["O", 0.9491, 0.0472, 0.9055], ["Sc", 0.0159, 0.4774, 0.7547], ["O", 0.5231, 0.5396, 0.9599], ["O", 0.1769, 0.9589, 0.7513], ["O", 0.666, 0.8081, 0.7921], ["O", 0.0099, 0.991, 0.6351], ["Nd", 0.0113, 0.8818, 0.9291], ["O", 0.9919, 0.5012, 0.6367], ["Sc", 0.6566, 0.4698, 0.8751], ["O", 0.5963, 0.5574, 0.9044], ["Sc", 0.9141, 0.1664, 0.8784], ["O", 0.6407, 0.1344, 0.6838], ["N", 0.8327, 0.8203, 0.7378], ["O", 0.6638, 0.3578, 0.9616], ["Sc", 0.5188, 0.8369, 0.7719], ["N", 0.1183, 0.6468, 0.9033], ["O", 0.4972, 0.2764, 0.8606], ["Sc", 0.0761, 0.279, 0.8143], ["O", 0.8342, 0.345, 0.7398], ["O", 0.871, 0.195, 0.8034], ["O", 0.1781, 0.8328, 0.6357], ["O", 0.3446, 0.4245, 0.8303], ["O", 0.5046, 0.8389, 0.6872], ["Sc", 0.1778, 0.0035, 0.6608], ["O", 0.0284, 0.3071, 0.6852], ["Sc", 0.4981, 0.1766, 0.6622], ["Sc", 0.1933, 0.6286, 0.8071], ["Sc", 0.0363, 0.7656, 0.7765], ["O", 0.9965, 0.567, 0.7913], ["O", 0.5045, 0.1377, 0.7451], ["O", 0.3402, 0.9916, 0.6853], ["Sc", 0.824, 0.5261, 0.8202], ["O", 0.5093, 0.5007, 0.7866], ["O", 0.8495, 0.6903, 0.7928], ["O", 0.6639, 0.3365, 0.7993], ["Sc", 0.8311, 0.8255, 0.6571], ["O", 0.0751, 0.119, 0.7949], ["O", 0.836, 0.6924, 0.9585], ["Sc", 0.4753, 0.341, 0.819], ["O", 0.8465, 0.5333, 0.6827], ["N", 0.5332, 0.828, 0.914], ["O", 0.3607, 0.8386, 0.7391], ["Sc", 0.4291, 0.1062, 0.8859], ["O", 0.6757, 0.5052, 0.7388], ["O", 0.6588, 0.9652, 0.7399], ["O", 0.2896, 0.4959, 0.9052], ["O", 0.2251, 0.9694, 0.9005], ["O", 0.5052, 0.994, 0.6357], ["O", 0.6868, 0.8441, 0.6339], ["Nd", 0.1546, 0.7889, 0.864], ["Sc", 0.4658, 0.6212, 0.925], ["Sc", 0.0184, 0.6677, 0.6592], ["O", 0.3296, 0.3378, 0.7407], ["Sc", 0.6735, 0.9882, 0.6591], ["O", 0.7759, 0.4548, 0.9074], ["Sc", 0.6641, 0.5004, 0.6582], ["Sc", 0.3748, 0.008, 0.7796], ["Sc", 0.7112, 0.1819, 0.8244], ["Sc", 0.6808, 0.523, 0.9398], ["Nd", 0.8491, 0.3341, 0.6738]]}, "definitions": "The barrier for holes is the channel's valence edge less the insulator's, and that for electrons is the insulator's conduction edge less the channel's. By our own rule, the glass's valence edge passes over one filled level for every 20 anions, which in oxides usually puts it 0.2 to 0.7 eV under the highest, and with nitrogen can put it further. Its conduction edge passes over up to as many empty levels that are spread over fewer than ten atoms.", "run_times": ["r²SCAN and HSE06 on the channel's crystal in our DFT code (4 atoms): 11 s on 16 vCPUs (Intel Xeon).", "melt, quench and vibrations of the glass with PET-MAD, 6 runs (102 atoms): 1,463 to 1,666 s each on 4 vCPUs (AMD EPYC, Intel Xeon).", "r²SCAN relaxation of the glass in our DFT code, 6 runs (102 atoms): 196 to 900 s each on 16 vCPUs (AMD EPYC, Intel Xeon).", "levels of the glass in our DFT code, once with HSE06 and twice with dielectric-dependent PBE0, 6 runs (102 atoms): 392 to 574 s each on 16 vCPUs (Intel Xeon).", "melt and quench of the insulator on the channel with PET-MAD, 10 runs (293 atoms): 1,364 to 2,075 s each on 16 vCPUs (AMD EPYC).", "r²SCAN relaxation of the stack in our DFT code, 10 runs (383 atoms): 501 to 1,733 s each on 16 vCPUs (Intel Xeon)."]}